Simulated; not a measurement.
{"formula": "IrPd2Sb6", "space_group": "P-31m", "property": "relaxed structure and formation energy", "method": {"name": "r²SCAN", "program": "dft", "known_error": "On compounds other than oxides and halides in our tests, it missed measured formation enthalpies by 0.06 eV per atom and volumes by 1.6% on average. Its competing phases and elements may have used any of our builds. Put on one zero, their energies agreed within 0.13 meV per atom in nine of ten, but about one magnetic run in fifty ended in another state."}, "notes": ["A learned potential took the relaxation's first steps, and DFT finished it. No distortion of lower symmetry was looked for, except any that an order of spins or orbitals brings, so the crystal may be unstable against one.", "The values with spin–orbit coupling rest on a further run, with no atom moved. All the others leave it out.", "The hull is built from a list of measured and predicted phases of these elements, in the same method. Most of those were relaxed by a learned potential and then loosely by DFT, which in a few left the potential's cell as it was.", "In our tests the cohesive energies of 22 transition metals missed by 0.4 eV per atom on average, and a compound carries its elements' errors in proportion.", "The states at the Fermi level are averaged over about 0.1 eV.", "The formation energy is relative to fcc Ir, fcc Pd (ferromagnetic in r²SCAN, unlike the real metal; the moments lower that metal by about 10 meV per Pd atom) and rhombohedral Sb.", "Our list of phases has no other structure of this formula, so none was compared."], "values": {"formation_energy_eV_per_atom": -0.282, "energy_above_hull_meV_per_atom": 107, "cohesive_energy_eV_per_atom": 3.68, "band_gap_eV": 0.0, "states_at_fermi_level_per_eV_per_atom": 0.4, "unenhanced_sommerfeld_coefficient_mJ_per_K2_per_mol_of_atoms": 0.94, "density_g_per_cm3": 8.91, "volume_Å3_per_atom": 23.5, "magnetic_order": "none", "formation_energy_with_spin_orbit_eV_per_atom": -0.278, "band_gap_with_spin_orbit_eV": 0.0, "states_at_fermi_level_with_spin_orbit_per_eV_per_atom": 0.38, "dimensions_of_bonding": 3, "is_polar": false, "nearest_neighbours_Å": {"Pd–Sb": 2.66, "Ir–Sb": 2.67}, "neighbours": {"Ir": "6 Sb at 2.67 Å [octahedron, angles 77 to 103°]", "Pd": "6 Sb at 2.66 Å [octahedron, angles 84 to 93°]", "Sb": "2 Pd at 2.66 Å, 1 Ir at 2.67 Å and 1 Sb at 3.07 Å"}, "shortest_distances_of_other_pairs_Å": {"Pd–Pd": 3.94}, "lowest_mixture_of_other_formulas": [{"formula": "IrSb3", "space_group": "Im-3", "share_of_atoms": 0.444, "formation_energy_eV_per_atom": -0.403, "structure_is_from": "the Materials Project"}, {"formula": "PdSb2", "space_group": "Pa-3", "share_of_atoms": 0.333, "formation_energy_eV_per_atom": -0.344, "structure_is_from": "the Materials Project"}, {"formula": "PdSb", "space_group": "P6_3/mmc", "share_of_atoms": 0.222, "formation_energy_eV_per_atom": -0.429, "structure_is_from": "the Materials Project"}], "energy_above_that_mixture_meV_per_atom": 107}, "structure": {"cell": {"a": 6.831, "c": 5.235}, "sites": [["Ir", "1a", 0, 0, 0], ["Pd", "2d", "1/3", "2/3", 0.5], ["Sb", "6k", 0.352, 0, 0.2205]], "relaxed_in": "r²SCAN", "before_relaxation": {"source": "a calculated one from the Alexandria database", "space_group": "P-31m", "cell": {"a": 6.867, "c": 5.299}, "sites": [["Ir", "1a", 0, 0, 0], ["Pd", "2d", "1/3", "2/3", 0.5], ["Sb", "6k", 0.3524, 0, 0.219]]}}, "notes_on_the_results": {"notes": ["No lower state came from starting with parallel spins."]}, "run_times": {"relaxation_and_ground_state": ["The learned potential PET-MAD, first guess at the structure, which DFT may not use (9 atoms): 21 s on 4 vCPUs (AMD EPYC).", "r²SCAN single point, 5 runs (9 atoms): from 7 s (175 k-points, light settings) to 23 s (640 k-points) on 4 vCPUs (Intel Xeon), summing to 68 s.", "r²SCAN relaxation (9 atoms, 252 k-points, 6 steps): 8 s on 16 vCPUs (AMD EPYC).", "r²SCAN single point with band energies (9 atoms, 288 k-points, bands at 157 k-points): 8 s on 16 vCPUs (AMD EPYC).", "r²SCAN single point with density of states (9 atoms, 96 k-points, 768-point k-mesh for the density of states): 21 s on 4 vCPUs (Intel Xeon).", "r²SCAN+SOC single point with density of states (9 atoms, 96 k-points, 768-point k-mesh for the density of states): 29 s on 16 vCPUs (Intel Xeon).", "Together these used 19 vCPU-minutes."]}}